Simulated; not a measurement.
{"material": "amorphous Ti₆₀Zr₂₅Al₁₅ oxide", "nominal_atomic_percent": {"Al": 5.13, "O": 65.81, "Ti": 20.51, "Zr": 8.55}, "how_its_cells_were_made": "The learned potential PET-MAD-S 1.6 cooled 6 melts of about 99 atoms (starting temperature 3300 to 3800 K) at 74 to 85 K/ps, with its pressure corrected to DFT's, to 45% of their starting temperature, and then to 300 K in a few ps. VASP, in r²SCAN+rVV10 without spin, then relaxed each glass's atoms and volume at 0 K. Springs kept the hot anions from pairing. So fast a quench leaves more disorder than a real glass has, and the composition may really crystallise or unmix.", "cell": "Number 3 of 6. One cell's values scatter about the glass's.", "atoms_in_the_cell": {"Al": 6, "O": 65, "Ti": 20, "Zr": 8}, "structure": {"method": "A learned potential's quench, last relaxed in r²SCAN+rVV10 by our DFT code.", "cubic_cell_side_angstrom": 10.337, "positions_angstrom": {"Al": [[6.97, 8.04, 1.62], [7.66, 7.01, 8.96], [5.77, 3.64, 5.04], [3.86, 2.76, 0.39], [8.36, 0.57, 1.33], [2.81, 3.82, 3.31]], "O": [[9.83, 9.04, 7.22], [1.17, 6.09, 0.17], [9.38, 1.29, 5.78], [7.3, 9.63, 5.81], [4.73, 8.21, 3.65], [5.51, 6.6, 1.95], [6.49, 7.13, 5.86], [6.86, 1.63, 1.13], [1.13, 1.0, 2.15], [4.4, 6.05, 5.15], [7.54, 7.35, 3.24], [7.07, 2.42, 6.11], [4.01, 1.0, 3.95], [4.02, 6.96, 10.08], [2.21, 2.02, 10.27], [8.86, 1.12, 3.01], [3.95, 3.18, 2.12], [8.97, 6.12, 5.14], [7.57, 2.89, 8.76], [4.55, 7.88, 7.45], [3.45, 5.64, 7.46], [4.31, 1.95, 6.79], [4.25, 0.95, 1.03], [8.66, 3.89, 2.1], [6.48, 0.74, 7.96], [4.0, 4.48, 10.11], [0.95, 5.69, 6.66], [9.52, 4.27, 9.88], [3.97, 3.48, 4.74], [1.35, 4.07, 2.06], [0.66, 8.04, 1.82], [9.65, 8.77, 4.56], [8.45, 9.13, 1.77], [2.44, 7.99, 5.24], [9.51, 7.63, 9.52], [7.79, 10.28, 9.99], [6.46, 4.25, 0.6], [1.58, 2.24, 6.69], [2.04, 0.21, 5.11], [7.29, 6.89, 0.31], [1.62, 2.69, 4.17], [8.62, 6.27, 7.65], [1.94, 5.14, 4.42], [2.93, 9.52, 2.57], [2.6, 9.04, 0.13], [5.67, 4.26, 6.77], [4.66, 9.82, 5.85], [9.78, 1.12, 8.3], [7.43, 8.52, 8.08], [9.76, 3.66, 7.4], [6.38, 0.04, 3.23], [2.17, 9.91, 7.81], [9.51, 1.94, 0.63], [9.49, 3.66, 4.4], [6.14, 6.02, 8.68], [0.19, 9.84, 10.09], [6.34, 2.45, 3.82], [1.76, 7.34, 8.64], [9.78, 6.17, 2.74], [5.06, 2.2, 9.47], [2.84, 6.45, 2.33], [6.61, 4.97, 4.14], [5.7, 9.11, 0.95], [1.58, 4.28, 8.84], [4.74, 9.77, 8.92]], "Ti": [[5.79, 6.76, 4.1], [3.2, 8.71, 8.54], [9.13, 9.59, 8.92], [1.19, 5.92, 2.0], [5.86, 0.42, 9.99], [8.48, 5.15, 3.75], [5.83, 9.43, 7.13], [5.7, 2.51, 7.78], [0.83, 8.12, 10.32], [5.28, 6.11, 7.01], [8.02, 3.38, 0.44], [2.39, 0.37, 1.16], [5.6, 5.77, 0.22], [5.38, 1.4, 2.67], [2.56, 6.31, 5.73], [3.13, 1.88, 5.39], [2.86, 5.61, 9.24], [3.47, 9.44, 4.45], [9.44, 8.06, 2.96], [8.52, 2.31, 7.32]], "Zr": [[0.68, 3.86, 5.71], [10.32, 5.71, 8.52], [8.48, 7.87, 6.11], [7.61, 0.93, 4.61], [3.96, 8.03, 1.61], [0.68, 0.26, 6.52], [0.49, 2.63, 9.4], [10.28, 2.57, 2.71]]}}, "density": {"method": "The volume that VASP's r²SCAN+rVV10 gave after the learned potential's quench.", "known_error": "It was 4% from the measured density (root mean square) in 45 oxide glasses and dense films.", "g_per_cm3": 4.34}, "thermal_conductivity": {"method": "Calculated by the harmonic theory of Allen and Feldman, in r²SCAN+rVV10 without spin, by our plane-wave PAW DFT code. That relaxed the cell's atoms again at its volume, to 0.003 eV/Å, and found its force constants by perturbation theory, at 500 eV and Γ. They were interpolated to 4×4×4 wavevectors, with the long-ranged forces of the Born charges. A mode's diffusivity sums its couplings to the others by the heat flux, and we gave that sum's delta function a Gaussian's standard deviation of 1.3 meV, which is four spacings of the lower half of the modes. The modes have Bose–Einstein statistics, and the structure is frozen at every temperature. Anharmonicity, the long free paths of sound waves, any electrons' heat and a film's interfaces are left out.", "known_error": "It usually reads low, and it failed its check on films. For about 55 bulk oxide glasses at room temperature, it gave a median 0.8 of the measured value, and 0.65 to 1.1 for eight in ten. About a quarter of those were measured as diffusivities, which we multiplied by our own heat capacities. For 19 oxide and nitride films the median was 0.8 too, but that range was 0.5 to 1.6, and it predicted the changes between one laboratory's films no better than assuming none. In–Zn and In–Ga–Zn oxides read 0.45 to 0.75, and no oxide of Hf or Zr could be checked. Other temperatures are nearly unchecked, and the cold values can be much lower still, as Si₃N₄'s was at 100 K.", "at_300_k_w_per_m_k": 1.23, "along_x_y_and_z_at_300_k_w_per_m_k": [1.23, 1.18, 1.27], "by_temperature_w_per_m_k": {"100 K": 0.521, "150 K": 0.787, "200 K": 0.984, "250 K": 1.13, "300 K": 1.23, "400 K": 1.35, "500 K": 1.43, "600 K": 1.47}}, "dielectric_response": {"method": "Perturbation theory in r²SCAN+rVV10 by our DFT code, on a shifted 2×2×2 mesh, with the ions' part from the harmonic modes at Γ. One soft mode can dominate that part in a cell.", "known_error": "These weren't themselves checked against measurements. In 356 oxide cells both constants were a median 2% above those of a method in VASP, whose static constant erred by about 25% against measured oxides. That one was 1.6 to 1.8 times too high for five of nine films with much La or Zr, and only 0.4 to 0.6 of the four highest measured constants, those of Nb₂O₅, SrTa₂O₆, LaLuO₃ and a bismuth borate.", "electronic_dielectric_constant": 5.14, "static_dielectric_constant": 29.5, "mean_born_charges_e": {"Al": 3.17, "O": -2.57, "Ti": 5.21, "Zr": 5.45}}, "run_times": ["r²SCAN+rVV10 relaxation, perturbation theory with a field and Allen–Feldman sums in our DFT code (99 atoms): 435 s on 16 vCPUs (AMD EPYC)."]}